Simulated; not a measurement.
{"formula": "Cs6Dy21S34Cl", "space_group": "C2/m", "property": "electric field gradients and quadrupole couplings", "method": {"name": "r²SCAN+rVV10", "program": "our DFT code", "known_error": "In our tests on 74 crystals, 83 quadrupole couplings of various elements lay typically 10% from the measured ones, and within 25% four times in five, though small ones can be far off."}, "notes": ["The gradients are for atoms at rest. Vzz is the tensor's principal value of largest size. A coupling is the size of eQVzz/h, for the isotope's tabulated quadrupole moment Q (Stone, IAEA, INDC(NDS)-0833, 2021). A site's number counts its element's sites in the structure's order.", "Any hyperfine field from the 4f moments of Dy is left out.", "The remaining notes are on the crystal's structure and ground state.", "Dy is calculated as trivalent, with its 4f electrons held in the core, so their moment and levels are left out. Its PAW file is pslibrary's, regenerated with an added f projector that was set by agreement with VASP.", "The gap in r²SCAN+rVV10 is usually too narrow, but the 4f levels that are left out, above all Pr's and Tb's, can really lie inside a wide gap, and make the real one narrower still."], "caution": "Some of these results are doubtful; see the notes after them.", "structure": {"cell": {"a": 17.134, "b": 19.498, "c": 12.983, "beta": 128.68}, "sites": [["Cs", "4i", 0.2686, 0, 0.4154], ["Cs", "8j", 0.0716, 0.3773, 0.7294], ["Dy", "2a", 0, 0, 0], ["Dy", "4g", 0, 0.1986, 0], ["Dy", "4g", 0, 0.4003, 0], ["Dy", "4h", 0, 0.1002, 0.5], ["Dy", "4i", 0.2571, 0, 0.7427], ["Dy", "8j", 0.1278, 0.2005, 0.3766], ["Dy", "8j", 0.1371, 0.1018, 0.8934], ["Dy", "8j", 0.2454, 0.2089, 0.751], ["S", "4i", 0.0739, 0, 0.6924], ["S", "4i", 0.1843, 0, 0.0612], ["S", "4i", 0.442, 0, 0.8197], ["S", "8j", 0.051, 0.1003, 0.1816], ["S", "8j", 0.0607, 0.1938, 0.6889], ["S", "8j", 0.07, 0.2971, 0.1862], ["S", "8j", 0.183, 0.1041, 0.5632], ["S", "8j", 0.1843, 0.1982, 0.0635], ["S", "8j", 0.1886, 0.2987, 0.5578], ["S", "8j", 0.1894, 0.3999, 0.0764], ["Cl", "2d", 0, 0.5, 0.5]], "relaxed_in": "r²SCAN+rVV10", "starting_structure": "a measured one from the Crystallography Open Database"}, "values": {"sites": {"Cs1": {"Vzz_1e21_V_per_m2": -4.33, "asymmetry": 0.21, "isotope": "133Cs", "quadrupole_coupling_size_MHz": 0.359, "highest_NQR_line_MHz": 0.077}, "Cs2": {"Vzz_1e21_V_per_m2": -4.0, "asymmetry": 0.52, "isotope": "133Cs", "quadrupole_coupling_size_MHz": 0.332, "highest_NQR_line_MHz": 0.069}, "Dy1": {"Vzz_1e21_V_per_m2": null}, "Dy2": {"Vzz_1e21_V_per_m2": null}, "Dy3": {"Vzz_1e21_V_per_m2": null}, "Dy4": {"Vzz_1e21_V_per_m2": null}, "Dy5": {"Vzz_1e21_V_per_m2": null}, "Dy6": {"Vzz_1e21_V_per_m2": null}, "Dy7": {"Vzz_1e21_V_per_m2": null}, "Dy8": {"Vzz_1e21_V_per_m2": null}, "S1": {"Vzz_1e21_V_per_m2": -1.78, "asymmetry": 1.0, "isotope": "33S", "quadrupole_coupling_size_MHz": 2.98, "highest_NQR_line_MHz": 1.72}, "S2": {"Vzz_1e21_V_per_m2": -1.86, "asymmetry": 0.47, "isotope": "33S", "quadrupole_coupling_size_MHz": 3.13, "highest_NQR_line_MHz": 1.62}, "S3": {"Vzz_1e21_V_per_m2": -1.09, "asymmetry": 0.71, "isotope": "33S", "quadrupole_coupling_size_MHz": 1.82, "highest_NQR_line_MHz": 0.984}, "S4": {"Vzz_1e21_V_per_m2": 1.58, "asymmetry": 0.63, "isotope": "33S", "quadrupole_coupling_size_MHz": 2.66, "highest_NQR_line_MHz": 1.41}, "S5": {"Vzz_1e21_V_per_m2": -1.17, "asymmetry": 0.97, "isotope": "33S", "quadrupole_coupling_size_MHz": 1.96, "highest_NQR_line_MHz": 1.12}, "S6": {"Vzz_1e21_V_per_m2": 1.66, "asymmetry": 0.69, "isotope": "33S", "quadrupole_coupling_size_MHz": 2.79, "highest_NQR_line_MHz": 1.5}, "S7": {"Vzz_1e21_V_per_m2": -1.24, "asymmetry": 0.44, "isotope": "33S", "quadrupole_coupling_size_MHz": 2.09, "highest_NQR_line_MHz": 1.08}, "S8": {"Vzz_1e21_V_per_m2": 1.01, "asymmetry": 0.8, "isotope": "33S", "quadrupole_coupling_size_MHz": 1.7, "highest_NQR_line_MHz": 0.937}, "S9": {"Vzz_1e21_V_per_m2": 1.0, "asymmetry": 0.88, "isotope": "33S", "quadrupole_coupling_size_MHz": 1.67, "highest_NQR_line_MHz": 0.939}, "S10": {"Vzz_1e21_V_per_m2": 0.94, "asymmetry": 0.63, "isotope": "33S", "quadrupole_coupling_size_MHz": 1.58, "highest_NQR_line_MHz": 0.84}, "Cl": {"Vzz_1e21_V_per_m2": 0.04, "asymmetry": 0.38, "Vzz_axis": "at 49° to its shortest bond (to Cs)", "isotope": "35Cl", "quadrupole_coupling_size_MHz": 0.079, "highest_NQR_line_MHz": 0.04}}}, "ground_state": {"method": "r²SCAN+rVV10", "program": "our DFT code", "energy_above_hull_meV_per_atom": 0, "magnetic_order_without_4f_moments": "none"}, "notes_on_the_results": {"notes": ["In 10²¹ V/m², Vzz comes out as −8.02 (asymmetry 0.19) at Dy1, −2.24 (asymmetry 0.03) at Dy2, +3.54 (asymmetry 0.35) at Dy3, −6.23 (asymmetry 0.55) at Dy4, −5.1 (asymmetry 0.87) at Dy5, +3.63 (asymmetry 0.75) at Dy6, −6.13 (asymmetry 0.84) at Dy7 and +4.06 (asymmetry 0.45) at Dy8. That isn't given as a value, since the 4f electrons are frozen as a round shell, which leaves out their own gradient.", "By Löwdin's projections, Cl's p orbital along the axis of Vzz holds 1.82 electrons, and the two across it 1.82 each on average. These counts move charge from anions to cations, so they compare only between sites with like neighbours, and to about 0.03 electron. In our tests an imbalance of under 0.2 electron followed the gradient poorly.", "Where the asymmetry is near 1, Vzz's sign and axis say little."]}, "run_times": {"this_property": ["Our DFT code, r²SCAN+rVV10 single point with electric field gradients (62 atoms, 3×3×3 k-mesh): 61 s on 16 vCPUs (AMD EPYC).", "Our DFT code, r²SCAN+rVV10 single point (62 atoms, 3×3×3 k-mesh): 2.6 min on 16 vCPUs (Intel Xeon).", "Together these used 58 vCPU-minutes."]}}